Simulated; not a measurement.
{"series": "Exchange of acac in Zn(acac)2 with a co-reactant, in the gas", "what_changes": "the co-reactant", "about": "These values are gathered from the members' own records, and the series may have further members that aren't given here. A pair of members is compared in the methods that have both. The methods disagree on it if two put it in opposite orders, each by more than any stated margin, and it's otherwise too close to tell if one is within that margin. Signs are counted likewise. A percentage is null where the mean size is within the margin. Agreement between methods doesn't show that they're right.", "quantities": [{"quantity": "the reaction's enthalpy at 298 K, in kJ/mol", "methods_and_checks": ["Single points, in Gaussian bases, on PBE0-D3(BJ) structures, with shared vibrational and spin–orbit terms. CCSD(T) is in a triple-zeta basis, with MP2's correction to quadruple zeta. A member may never have been made. The check that follows covers only the members that are marked as within it. On 30 measured exchange enthalpies (nearly all the mean, per ligand, of replacing all of a centre's halides, methyls or hydrides with HF or water), ωB97M-V is off by a mean of 5 kJ/mol (11%), and passes the marks that were set beforehand."], "members": [{"member": "HF, which leaves F on the centre and gives H–acac", "ωB97M-V": 58.2, "PBE0-D3(BJ)": 55.5, "r²SCAN-D4": 56.8, "ωB97M(2)": 63.8, "CCSD(T)": 75.2}, {"member": "NH3, which leaves NH2 on the centre and gives H–acac", "ωB97M-V": 112.3, "PBE0-D3(BJ)": 107.6, "r²SCAN-D4": 112.8, "ωB97M(2)": 115.9, "CCSD(T)": 123.6}, {"member": "H2O, which leaves OH on the centre and gives H–acac", "ωB97M-V": 94.3, "PBE0-D3(BJ)": 90.5, "r²SCAN-D4": 92.7, "ωB97M(2)": 97.1, "CCSD(T)": 106.4}], "agreement": {"margin": 4.0, "all methods": {"on_each_member's_sign": {"agree": 3, "disagree": 0}, "on_each_pair's_order": {"agree": 3, "disagree": 0}}, "PBE0-D3(BJ) against ωB97M-V": {"on_each_member's_sign": {"agree": 3, "disagree": 0}, "on_each_pair's_order": {"agree": 3, "disagree": 0}, "mean_difference": -3.73, "mean_absolute_difference_as_percent_of_the_mean_size": 4.2, "mean_absolute_difference_in_changes_between_members_as_percent_of_their_mean_size": 3.7}, "r²SCAN-D4 against ωB97M-V": {"on_each_member's_sign": {"agree": 3, "disagree": 0}, "on_each_pair's_order": {"agree": 3, "disagree": 0}, "mean_difference": -0.833, "mean_absolute_difference_as_percent_of_the_mean_size": 1.3, "mean_absolute_difference_in_changes_between_members_as_percent_of_their_mean_size": 3.9}, "ωB97M(2) against ωB97M-V": {"on_each_member's_sign": {"agree": 3, "disagree": 0}, "on_each_pair's_order": {"agree": 3, "disagree": 0}, "mean_difference": 4.0, "mean_absolute_difference_as_percent_of_the_mean_size": 4.5, "mean_absolute_difference_in_changes_between_members_as_percent_of_their_mean_size": 5.2}, "CCSD(T) against ωB97M-V": {"on_each_member's_sign": {"agree": 3, "disagree": 0}, "on_each_pair's_order": {"agree": 3, "disagree": 0}, "mean_difference": 13.5, "mean_absolute_difference_as_percent_of_the_mean_size": 15.3, "mean_absolute_difference_in_changes_between_members_as_percent_of_their_mean_size": 10.5}}}]}